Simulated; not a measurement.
{"material": "amorphous Ti₀.₉Nb₀.₁O₁.₂₅N₀.₅₃ on GaN", "family": "amorphous insulators on GaN and silicon carbide", "design": {"channel": "GaN", "host": "Ti", "guest": "Nb", "share": 0.1, "nitrogen": 0.3}, "what": "one periodic stack of amorphous Ti₀.₉Nb₀.₁O₁.₂₅N₀.₅₃ and GaN(0001), with two interfaces", "formula": "Ga120Nb4Ti36H18N144O55", "method": "Quenched from the melt with the learned potential PET-MAD, and partly relaxed in r²SCAN with the channel's inner planes held. The barriers use this stack's line-up, HSE06 edges for the channel, and dielectric-dependent PBE0 edges for the vibrating glass. The channel is two mirrored halves, whose backs are capped with hydrogen and face each other across a gap.", "check_against_measurements": {"summary": "Barriers for holes were compared with 18 photoemission values from three groups, mostly of simple oxides on GaN. A change of insulator within one group's values was 0.63 eV off, against 1.03 eV for predicting no change, but among the metal oxides alone it was hardly better than predicting no change. Barriers for electrons failed the same check (1.6 eV off, no better than no change), and oxynitrides, the interface's own dipole and the other properties are unchecked.", "properties": {"barrier for holes": {"bar": "missed, with an error in a change of 0.63 eV, where 0.5 was allowed and predicting no change gives 1.03", "least_change_taken_as_resolved": "0.65 eV"}}, "failed": {"barrier for electrons": "an error in a change of 1.63 eV, against a bar of 0.50 and 1.60 for predicting no change"}}, "known_limit": "Against 12 measured cases on GaN and SiC, ten of this method's conduction edges were within about 0.8 eV, as often high as low. MgO's was about 3 eV too low, and that of an oxide of Al and Ti 1.5 eV too high. So a change in the barrier for electrons between insulators was no better than predicting none.", "caveats": ["By our own rule, a cell is partly crystallised if its cations' strongest Bragg peak is over half a perfect crystal's. Glassy ones have 0.15 to 0.4 of it, and some lie between.", "The hybrid's gaps of these glasses can miss those of real films by about 2 eV either way. Silica's is 9.9 eV against a measured 8.9 (Afanas'ev and Stesmans, 2000), and MgO's barriers on GaN are 2.3 eV for holes and 0.1 for electrons, against a measured 1.2 and 2.8 (Supardan and colleagues, 2019)."], "against_photoemission": "This very pair wasn't compared. In the check's TiO₂ on GaN, the insulator's conduction edge over the channel's valence edge is 0.53 eV above one group's measured value, and the barrier for holes is 0.34 eV above one group's measured value. Nitrogen moves the valence edge, and this design may miss by another amount.", "quench_ps": 13.8, "partly_crystallised": false, "strongest_bragg_peak_of_the_cations": 0.351, "barriers_ev": {"electrons": -0.089, "holes": 0.145}, "r2scan_gap_at_one_k_point_ev": 2.085, "largest_force_left_ev_angstrom": 0.122, "structure_from_learned_potential": {"lattice_angstrom": [[9.567, 5.524, 0.0], [-9.567, 5.524, 0.0], [0.0, 0.0, 43.934]], "sites_fractional": [["Ga", 0.9988, 0.5062, 0.6387], ["Ga", 0.161, 0.8344, 0.6366], ["Ga", 0.9983, 0.0013, 0.6383], ["Ga", 0.1657, 0.3368, 0.639], ["Ga", 0.3326, 0.6669, 0.6379], ["Ga", 0.3314, 0.1699, 0.6389], ["Ga", 0.4952, 0.5025, 0.6334], ["Ga", 0.6639, 0.841, 0.6364], ["Ga", 0.4873, 0.9958, 0.6383], ["Ga", 0.6624, 0.3382, 0.6408], ["Ga", 0.8228, 0.6686, 0.6401], ["Ga", 0.8282, 0.1707, 0.6409], ["N", 0.1667, 0.6683, 0.6238], ["N", 0.3259, 0.0021, 0.6232], ["N", 0.1639, 0.1689, 0.6246], ["N", 0.3272, 0.501, 0.622], ["N", 0.4959, 0.835, 0.6229], ["N", 0.4983, 0.3339, 0.6232], ["N", 0.6632, 0.6732, 0.6226], ["N", 0.8345, 0.0086, 0.6245], ["N", 0.6586, 0.1666, 0.6262], ["N", 0.8298, 0.5049, 0.6249], ["N", 0.9901, 0.8319, 0.6238], ["N", 0.9961, 0.3357, 0.6255], ["Ga", 0.1668, 0.6664, 0.5794], ["Ga", 0.3325, 0.0005, 0.5792], ["Ga", 0.1667, 0.1671, 0.5799], ["Ga", 0.3317, 0.5001, 0.5785], ["Ga", 0.4992, 0.8332, 0.579], ["Ga", 0.5001, 0.3322, 0.5792], ["Ga", 0.6676, 0.6681, 0.5787], ["Ga", 0.8342, 0.002, 0.5797], ["Ga", 0.6657, 0.1668, 0.5806], ["Ga", 0.8327, 0.5009, 0.5802], ["Ga", 0.998, 0.8327, 0.5795], ["Ga", 0.9995, 0.3334, 0.5804], ["N", 0.0, 0.5, 0.5649], ["N", 0.1667, 0.8333, 0.5649], ["N", 0.0, 0.0, 0.5649], ["N", 0.1667, 0.3333, 0.5649], ["N", 0.3333, 0.6667, 0.5649], ["N", 0.3333, 0.1667, 0.5649], ["N", 0.5, 0.5, 0.5649], ["N", 0.6667, 0.8333, 0.5649], ["N", 0.5, 0.0, 0.5649], ["N", 0.6667, 0.3333, 0.5649], ["N", 0.8333, 0.6667, 0.5649], ["N", 0.8333, 0.1667, 0.5649], ["Ga", 0.0, 0.5, 0.5204], ["Ga", 0.1667, 0.8333, 0.5204], ["Ga", 0.0, 0.0, 0.5204], ["Ga", 0.1667, 0.3333, 0.5204], ["Ga", 0.3333, 0.6667, 0.5204], ["Ga", 0.3333, 0.1667, 0.5204], ["Ga", 0.5, 0.5, 0.5204], ["Ga", 0.6667, 0.8333, 0.5204], ["Ga", 0.5, 0.0, 0.5204], ["Ga", 0.6667, 0.3333, 0.5204], ["Ga", 0.8333, 0.6667, 0.5204], ["Ga", 0.8333, 0.1667, 0.5204], ["N", 0.1667, 0.6667, 0.5058], ["N", 0.3333, 1.0, 0.5058], ["N", 0.1667, 0.1667, 0.5058], ["N", 0.3333, 0.5, 0.5058], ["N", 0.5, 0.8333, 0.5058], ["N", 0.5, 0.3333, 0.5058], ["N", 0.6667, 0.6667, 0.5058], ["N", 0.8333, 1.0, 0.5058], ["N", 0.6667, 0.1667, 0.5058], ["N", 0.8333, 0.5, 0.5058], ["N", 0.0, 0.8333, 0.5058], ["N", 1.0, 0.3333, 0.5058], ["Ga", 0.1667, 0.6667, 0.4613], ["Ga", 0.3333, 1.0, 0.4613], ["Ga", 0.1667, 0.1667, 0.4613], ["Ga", 0.3333, 0.5, 0.4613], ["Ga", 0.5, 0.8333, 0.4613], ["Ga", 0.5, 0.3333, 0.4613], ["Ga", 0.6667, 0.6667, 0.4613], ["Ga", 0.8333, 1.0, 0.4613], ["Ga", 0.6667, 0.1667, 0.4613], ["Ga", 0.8333, 0.5, 0.4613], ["Ga", 0.0, 0.8333, 0.4613], ["Ga", 1.0, 0.3333, 0.4613], ["N", 0.0, 0.5, 0.4467], ["N", 0.1667, 0.8333, 0.4467], ["N", 0.0, 0.0, 0.4467], ["N", 0.1667, 0.3333, 0.4467], ["N", 0.3333, 0.6667, 0.4467], ["N", 0.3333, 0.1667, 0.4467], ["N", 0.5, 0.5, 0.4467], ["N", 0.6667, 0.8333, 0.4467], ["N", 0.5, 0.0, 0.4467], ["N", 0.6667, 0.3333, 0.4467], ["N", 0.8333, 0.6667, 0.4467], ["N", 0.8333, 0.1667, 0.4467], ["Ga", 0.0, 0.5, 0.4022], ["Ga", 0.1667, 0.8333, 0.4022], ["Ga", 0.0, 0.0, 0.4022], ["Ga", 0.1667, 0.3333, 0.4022], ["Ga", 0.3333, 0.6667, 0.4022], ["Ga", 0.3333, 0.1667, 0.4022], ["Ga", 0.5, 0.5, 0.4022], ["Ga", 0.6667, 0.8333, 0.4022], ["Ga", 0.5, 0.0, 0.4022], ["Ga", 0.6667, 0.3333, 0.4022], ["Ga", 0.8333, 0.6667, 0.4022], ["Ga", 0.8333, 0.1667, 0.4022], ["N", 0.1667, 0.6667, 0.3876], ["N", 0.3333, 1.0, 0.3876], ["N", 0.1667, 0.1667, 0.3876], ["N", 0.3333, 0.5, 0.3876], ["N", 0.5, 0.8333, 0.3876], ["N", 0.5, 0.3333, 0.3876], ["N", 0.6667, 0.6667, 0.3876], ["N", 0.8333, 1.0, 0.3876], ["N", 0.6667, 0.1667, 0.3876], ["N", 0.8333, 0.5, 0.3876], ["N", 0.0, 0.8333, 0.3876], ["N", 1.0, 0.3333, 0.3876], ["H", 0.3333, 1.0, 0.3644], ["H", 0.1667, 0.1667, 0.3644], ["H", 0.3333, 0.5, 0.3644], ["H", 0.5, 0.8333, 0.3644], ["H", 0.6667, 0.6667, 0.3644], ["H", 0.6667, 0.1667, 0.3644], ["H", 0.8333, 0.5, 0.3644], ["H", 0.0, 0.8333, 0.3644], ["H", 1.0, 0.3333, 0.3644], ["Ga", 0.9997, 0.4957, 0.0007], ["Ga", 0.1647, 0.828, 0.9994], ["Ga", 0.0028, 0.9974, 0.9992], ["Ga", 0.1678, 0.3289, 0.0016], ["Ga", 0.3345, 0.6668, 0.0008], ["Ga", 0.3357, 0.1651, 0.0017], ["Ga", 0.5031, 0.4989, 0.0012], ["Ga", 0.6662, 0.8312, 0.9991], ["Ga", 0.5008, 0.9949, 0.9985], ["Ga", 0.6685, 0.3305, 0.0003], ["Ga", 0.8334, 0.6645, 0.9999], ["Ga", 0.837, 0.1644, 0.0002], ["N", 0.1665, 0.6636, 0.015], ["N", 0.3338, 0.9953, 0.0132], ["N", 0.1682, 0.1634, 0.0157], ["N", 0.3352, 0.4992, 0.0139], ["N", 0.5011, 0.8313, 0.015], ["N", 0.5032, 0.3324, 0.0153], ["N", 0.6673, 0.6661, 0.015], ["N", 0.8343, 0.9959, 0.0137], ["N", 0.6671, 0.1624, 0.0135], ["N", 0.8337, 0.4976, 0.0147], ["N", 0.0009, 0.8301, 0.0151], ["N", 0.0021, 0.3314, 0.0156], ["Ga", 0.1665, 0.6665, 0.0592], ["Ga", 0.3333, 0.9987, 0.0586], ["Ga", 0.1664, 0.1657, 0.0595], ["Ga", 0.3337, 0.5002, 0.0591], ["Ga", 0.5006, 0.8334, 0.059], ["Ga", 0.5008, 0.3335, 0.0595], ["Ga", 0.6673, 0.6672, 0.0591], ["Ga", 0.8336, 0.9991, 0.0585], ["Ga", 0.6666, 0.1658, 0.0586], ["Ga", 0.8335, 0.5001, 0.059], ["Ga", 0.0002, 0.833, 0.059], ["Ga", 0.0002, 0.3332, 0.0595], ["N", 0.0, 0.5, 0.0737], ["N", 0.1667, 0.8333, 0.0737], ["N", 0.0, 0.0, 0.0737], ["N", 0.1667, 0.3333, 0.0737], ["N", 0.3333, 0.6667, 0.0737], ["N", 0.3333, 0.1667, 0.0737], ["N", 0.5, 0.5, 0.0737], ["N", 0.6667, 0.8333, 0.0737], ["N", 0.5, 0.0, 0.0737], ["N", 0.6667, 0.3333, 0.0737], ["N", 0.8333, 0.6667, 0.0737], ["N", 0.8333, 0.1667, 0.0737], ["Ga", 0.0, 0.5, 0.1182], ["Ga", 0.1667, 0.8333, 0.1182], ["Ga", 0.0, 0.0, 0.1182], ["Ga", 0.1667, 0.3333, 0.1182], ["Ga", 0.3333, 0.6667, 0.1182], ["Ga", 0.3333, 0.1667, 0.1182], ["Ga", 0.5, 0.5, 0.1182], ["Ga", 0.6667, 0.8333, 0.1182], ["Ga", 0.5, 0.0, 0.1182], ["Ga", 0.6667, 0.3333, 0.1182], ["Ga", 0.8333, 0.6667, 0.1182], ["Ga", 0.8333, 0.1667, 0.1182], ["N", 0.1667, 0.6667, 0.1328], ["N", 0.3333, 1.0, 0.1328], ["N", 0.1667, 0.1667, 0.1328], ["N", 0.3333, 0.5, 0.1328], ["N", 0.5, 0.8333, 0.1328], ["N", 0.5, 0.3333, 0.1328], ["N", 0.6667, 0.6667, 0.1328], ["N", 0.8333, 1.0, 0.1328], ["N", 0.6667, 0.1667, 0.1328], ["N", 0.8333, 0.5, 0.1328], ["N", 0.0, 0.8333, 0.1328], ["N", 1.0, 0.3333, 0.1328], ["Ga", 0.1667, 0.6667, 0.1773], ["Ga", 0.3333, 1.0, 0.1773], ["Ga", 0.1667, 0.1667, 0.1773], ["Ga", 0.3333, 0.5, 0.1773], ["Ga", 0.5, 0.8333, 0.1773], ["Ga", 0.5, 0.3333, 0.1773], ["Ga", 0.6667, 0.6667, 0.1773], ["Ga", 0.8333, 1.0, 0.1773], ["Ga", 0.6667, 0.1667, 0.1773], ["Ga", 0.8333, 0.5, 0.1773], ["Ga", 0.0, 0.8333, 0.1773], ["Ga", 1.0, 0.3333, 0.1773], ["N", 0.0, 0.5, 0.1919], ["N", 0.1667, 0.8333, 0.1919], ["N", 0.0, 0.0, 0.1919], ["N", 0.1667, 0.3333, 0.1919], ["N", 0.3333, 0.6667, 0.1919], ["N", 0.3333, 0.1667, 0.1919], ["N", 0.5, 0.5, 0.1919], ["N", 0.6667, 0.8333, 0.1919], ["N", 0.5, 0.0, 0.1919], ["N", 0.6667, 0.3333, 0.1919], ["N", 0.8333, 0.6667, 0.1919], ["N", 0.8333, 0.1667, 0.1919], ["Ga", 0.0, 0.5, 0.2365], ["Ga", 0.1667, 0.8333, 0.2365], ["Ga", 0.0, 0.0, 0.2365], ["Ga", 0.1667, 0.3333, 0.2365], ["Ga", 0.3333, 0.6667, 0.2365], ["Ga", 0.3333, 0.1667, 0.2365], ["Ga", 0.5, 0.5, 0.2365], ["Ga", 0.6667, 0.8333, 0.2365], ["Ga", 0.5, 0.0, 0.2365], ["Ga", 0.6667, 0.3333, 0.2365], ["Ga", 0.8333, 0.6667, 0.2365], ["Ga", 0.8333, 0.1667, 0.2365], ["N", 0.1667, 0.6667, 0.251], ["N", 0.3333, 1.0, 0.251], ["N", 0.1667, 0.1667, 0.251], ["N", 0.3333, 0.5, 0.251], ["N", 0.5, 0.8333, 0.251], ["N", 0.5, 0.3333, 0.251], ["N", 0.6667, 0.6667, 0.251], ["N", 0.8333, 1.0, 0.251], ["N", 0.6667, 0.1667, 0.251], ["N", 0.8333, 0.5, 0.251], ["N", 0.0, 0.8333, 0.251], ["N", 1.0, 0.3333, 0.251], ["H", 0.3333, 1.0, 0.2742], ["H", 0.1667, 0.1667, 0.2742], ["H", 0.3333, 0.5, 0.2742], ["H", 0.5, 0.8333, 0.2742], ["H", 0.6667, 0.6667, 0.2742], ["H", 0.6667, 0.1667, 0.2742], ["H", 0.8333, 0.5, 0.2742], ["H", 0.0, 0.8333, 0.2742], ["H", 1.0, 0.3333, 0.2742], ["O", 0.8174, 0.1951, 0.6835], ["O", 0.3223, 0.4707, 0.8469], ["O", 0.944, 0.2424, 0.7369], ["Ti", 0.1139, 0.3028, 0.7535], ["N", 0.83, 0.6778, 0.9569], ["N", 0.8316, 0.0734, 0.8759], ["Ti", 0.7211, 0.7889, 0.7043], ["Ti", 0.5064, 0.3513, 0.9347], ["N", 0.7784, 0.7515, 0.7727], ["Ti", 0.3428, 0.4851, 0.7028], ["Ti", 0.8239, 0.3615, 0.7039], ["N", 0.4942, 0.6496, 0.9057], ["Ti", 0.6519, 0.9771, 0.8565], ["Ti", 0.8139, 0.9476, 0.7798], ["N", 0.0415, 0.9958, 0.9571], ["O", 0.6016, 0.3552, 0.85], ["O", 0.5612, 0.9554, 0.7263], ["Ti", 0.8202, 0.449, 0.931], ["Ti", 0.2004, 0.1517, 0.8016], ["Ti", 0.1819, 0.002, 0.866], ["N", 0.4549, 0.177, 0.7466], ["O", 0.1825, 0.9786, 0.7942], ["O", 0.2121, 0.3322, 0.792], ["Nb", 0.515, 0.1808, 0.8336], ["O", 0.1715, 0.4935, 0.9122], ["Ti", 0.4932, 0.5887, 0.8251], ["O", 0.4849, 0.9699, 0.8307], ["N", 0.6754, 0.5072, 0.7451], ["O", 0.0006, 0.9845, 0.6805], ["O", 0.913, 0.6915, 0.8494], ["N", 0.6799, 0.3738, 0.6841], ["Ti", 0.9337, 0.0061, 0.8975], ["O", 0.9765, 0.9588, 0.8607], ["Ti", 0.0523, 0.679, 0.707], ["O", 0.7822, 0.5169, 0.7985], ["O", 0.1965, 0.9796, 0.7316], ["O", 0.6411, 0.6174, 0.8445], ["O", 0.3514, 0.6557, 0.6805], ["N", 0.4146, 0.3856, 0.7263], ["O", 0.0198, 0.3979, 0.7831], ["O", 0.1754, 0.8287, 0.859], ["O", 0.534, 0.7278, 0.7922], ["O", 0.1662, 0.3081, 0.9595], ["O", 0.1372, 0.7901, 0.9566], ["Ti", 0.8176, 0.2595, 0.7715], ["Ti", 0.9961, 0.8264, 0.939], ["Ti", 0.8567, 0.6398, 0.7628], ["O", 0.6898, 0.1695, 0.8496], ["O", 0.9516, 0.7669, 0.7267], ["O", 0.1431, 0.5596, 0.8528], ["Ti", 0.9996, 0.3126, 0.935], ["O", 0.673, 0.8814, 0.678], ["Nb", 0.0285, 0.6315, 0.8668], ["N", 0.8658, 0.3332, 0.9085], ["O", 0.1779, 0.1511, 0.8411], ["O", 0.0546, 0.1916, 0.9109], ["O", 0.5003, 0.9653, 0.9567], ["N", 0.6346, 0.2316, 0.7901], ["O", 0.2995, 0.7494, 0.902], ["N", 0.4372, 0.7423, 0.8483], ["Ti", 0.1938, 0.1786, 0.9371], ["Ti", 0.6057, 0.4791, 0.7029], ["O", 0.6708, 0.4725, 0.9123], ["O", 0.5036, 0.4816, 0.7929], ["Ti", 0.5917, 0.6241, 0.7615], ["O", 0.9332, 0.5132, 0.7361], ["N", 0.7343, 0.0668, 0.7708], ["O", 0.8365, 0.8178, 0.9102], ["O", 0.1422, 0.1673, 0.7342], ["Nb", 0.3335, 0.5904, 0.8831], ["O", 0.1325, 0.9972, 0.9056], ["Ti", 0.8618, 0.2726, 0.8673], ["O", 0.3557, 0.1953, 0.9601], ["Ti", 0.1496, 0.4341, 0.8198], ["O", 0.2119, 0.4789, 0.7375], ["N", 0.8415, 0.9542, 0.7311], ["O", 0.4116, 0.9258, 0.6766], ["Ti", 0.5494, 0.3361, 0.7725], ["N", 0.716, 0.2303, 0.7346], ["O", 0.0609, 0.7073, 0.7767], ["Ti", 0.0193, 0.9692, 0.7195], ["N", 0.5525, 0.6745, 0.7233], ["O", 0.759, 0.9521, 0.8229], ["O", 0.8699, 0.451, 0.8536], ["O", 0.9987, 0.6371, 0.9092], ["N", 0.2239, 0.7348, 0.7293], ["Ti", 0.4008, 0.8119, 0.7053], ["N", 0.9982, 0.4829, 0.957], ["Ti", 0.2104, 0.8829, 0.7644], ["Ti", 0.9483, 0.0839, 0.8353], ["O", 0.3227, 0.6843, 0.9583], ["O", 0.4848, 0.4995, 0.6747], ["O", 0.9895, 0.5113, 0.6811], ["O", 0.4051, 0.2239, 0.8054], ["O", 0.389, 0.9147, 0.7764], ["Ti", 0.753, 0.5299, 0.8376], ["N", 0.6345, 0.8045, 0.9554], ["O", 0.8739, 0.1828, 0.9591], ["O", 0.3547, 0.2975, 0.9113], ["O", 0.1111, 0.7934, 0.6762], ["N", 0.2494, 0.6267, 0.7961], ["Ti", 0.1563, 0.6321, 0.9373], ["N", 0.5465, 0.9453, 0.8927], ["O", 0.5245, 0.5002, 0.958], ["N", 0.3779, 0.0764, 0.8657], ["O", 0.342, 0.1674, 0.6803], ["N", 0.9945, 0.0727, 0.7926], ["N", 0.9981, 0.2808, 0.8388], ["Nb", 0.6673, 0.6816, 0.9329], ["Ti", 0.3833, 0.8966, 0.8699], ["Ti", 0.325, 0.1897, 0.7196], ["O", 0.7587, 0.662, 0.6817], ["Ti", 0.5469, 0.0816, 0.7579], ["O", 0.6683, 0.3336, 0.9575], ["Ti", 0.7622, 0.0772, 0.7213], ["Ti", 0.1321, 0.5837, 0.7627], ["O", 0.2009, 0.3609, 0.6802], ["Ti", 0.4884, 0.8351, 0.9314], ["Ti", 0.4157, 0.7895, 0.8062]]}, "structure_after_r2scan": {"lattice_angstrom": [[9.567, 5.524, 0.0], [-9.567, 5.524, 0.0], [0.0, 0.0, 43.934]], "sites_fractional": [["Ga", 0.0005, 0.5061, 0.6386], ["Ga", 0.1628, 0.8344, 0.6368], ["Ga", 0.0005, 0.0013, 0.6386], ["Ga", 0.1676, 0.3369, 0.6393], ["Ga", 0.3349, 0.6672, 0.6381], ["Ga", 0.3334, 0.17, 0.6391], ["Ga", 0.4974, 0.5025, 0.6338], ["Ga", 0.6667, 0.8415, 0.6372], ["Ga", 0.4891, 0.9957, 0.6385], ["Ga", 0.6645, 0.3375, 0.6407], ["Ga", 0.825, 0.668, 0.6401], ["Ga", 0.8306, 0.1703, 0.6405], ["N", 0.1688, 0.6684, 0.6238], ["N", 0.3278, 0.0021, 0.6233], ["N", 0.1659, 0.1692, 0.6248], ["N", 0.3294, 0.5011, 0.6222], ["N", 0.4986, 0.8352, 0.6233], ["N", 0.5002, 0.3342, 0.6233], ["N", 0.6653, 0.6737, 0.623], ["N", 0.8364, 0.0082, 0.6245], ["N", 0.6606, 0.1662, 0.6261], ["N", 0.8315, 0.5046, 0.6247], ["N", 0.9923, 0.8319, 0.6238], ["N", 0.9982, 0.3358, 0.6254], ["Ga", 0.1671, 0.6665, 0.5795], ["Ga", 0.3327, 0.0005, 0.5793], ["Ga", 0.1669, 0.1672, 0.5801], ["Ga", 0.332, 0.5001, 0.5787], ["Ga", 0.4996, 0.8333, 0.5792], ["Ga", 0.5003, 0.3323, 0.5793], ["Ga", 0.6677, 0.6684, 0.579], ["Ga", 0.8344, 0.0019, 0.5799], ["Ga", 0.6658, 0.1668, 0.5806], ["Ga", 0.8328, 0.5009, 0.5802], ["Ga", 0.9982, 0.8327, 0.5796], ["Ga", 0.9999, 0.3335, 0.5804], ["N", 0.0, 0.5, 0.5649], ["N", 0.1667, 0.8333, 0.5649], ["N", 0.0, 0.0, 0.5649], ["N", 0.1667, 0.3333, 0.5649], ["N", 0.3333, 0.6667, 0.5649], ["N", 0.3333, 0.1667, 0.5649], ["N", 0.5, 0.5, 0.5649], ["N", 0.6667, 0.8333, 0.5649], ["N", 0.5, 0.0, 0.5649], ["N", 0.6667, 0.3333, 0.5649], ["N", 0.8333, 0.6667, 0.5649], ["N", 0.8333, 0.1667, 0.5649], ["Ga", 0.0, 0.5, 0.5204], ["Ga", 0.1667, 0.8333, 0.5204], ["Ga", 0.0, 0.0, 0.5204], ["Ga", 0.1667, 0.3333, 0.5204], ["Ga", 0.3333, 0.6667, 0.5204], ["Ga", 0.3333, 0.1667, 0.5204], ["Ga", 0.5, 0.5, 0.5204], ["Ga", 0.6667, 0.8333, 0.5204], ["Ga", 0.5, 0.0, 0.5204], ["Ga", 0.6667, 0.3333, 0.5204], ["Ga", 0.8333, 0.6667, 0.5204], ["Ga", 0.8333, 0.1667, 0.5204], ["N", 0.1667, 0.6667, 0.5058], ["N", 0.3333, 1.0, 0.5058], ["N", 0.1667, 0.1667, 0.5058], ["N", 0.3333, 0.5, 0.5058], ["N", 0.5, 0.8333, 0.5058], ["N", 0.5, 0.3333, 0.5058], ["N", 0.6667, 0.6667, 0.5058], ["N", 0.8333, 1.0, 0.5058], ["N", 0.6667, 0.1667, 0.5058], ["N", 0.8333, 0.5, 0.5058], ["N", 0.0, 0.8333, 0.5058], ["N", 1.0, 0.3333, 0.5058], ["Ga", 0.1667, 0.6667, 0.4613], ["Ga", 0.3333, 1.0, 0.4613], ["Ga", 0.1667, 0.1667, 0.4613], ["Ga", 0.3333, 0.5, 0.4613], ["Ga", 0.5, 0.8333, 0.4613], ["Ga", 0.5, 0.3333, 0.4613], ["Ga", 0.6667, 0.6667, 0.4613], ["Ga", 0.8333, 1.0, 0.4613], ["Ga", 0.6667, 0.1667, 0.4613], ["Ga", 0.8333, 0.5, 0.4613], ["Ga", 0.0, 0.8333, 0.4613], ["Ga", 1.0, 0.3333, 0.4613], ["N", 0.0, 0.5, 0.4467], ["N", 0.1667, 0.8333, 0.4467], ["N", 0.0, 0.0, 0.4467], ["N", 0.1667, 0.3333, 0.4467], ["N", 0.3333, 0.6667, 0.4467], ["N", 0.3333, 0.1667, 0.4467], ["N", 0.5, 0.5, 0.4467], ["N", 0.6667, 0.8333, 0.4467], ["N", 0.5, 0.0, 0.4467], ["N", 0.6667, 0.3333, 0.4467], ["N", 0.8333, 0.6667, 0.4467], ["N", 0.8333, 0.1667, 0.4467], ["Ga", 0.0, 0.5, 0.4022], ["Ga", 0.1667, 0.8333, 0.4022], ["Ga", 0.0, 0.0, 0.4022], ["Ga", 0.1667, 0.3333, 0.4022], ["Ga", 0.3333, 0.6667, 0.4022], ["Ga", 0.3333, 0.1667, 0.4022], ["Ga", 0.5, 0.5, 0.4022], ["Ga", 0.6667, 0.8333, 0.4022], ["Ga", 0.5, 0.0, 0.4022], ["Ga", 0.6667, 0.3333, 0.4022], ["Ga", 0.8333, 0.6667, 0.4022], ["Ga", 0.8333, 0.1667, 0.4022], ["N", 0.1667, 0.6667, 0.3876], ["N", 0.3333, 1.0, 0.3876], ["N", 0.1667, 0.1667, 0.3876], ["N", 0.3333, 0.5, 0.3876], ["N", 0.5, 0.8333, 0.3876], ["N", 0.5, 0.3333, 0.3876], ["N", 0.6667, 0.6667, 0.3876], ["N", 0.8333, 1.0, 0.3876], ["N", 0.6667, 0.1667, 0.3876], ["N", 0.8333, 0.5, 0.3876], ["N", 0.0, 0.8333, 0.3876], ["N", 1.0, 0.3333, 0.3876], ["H", 0.3333, 1.0, 0.3644], ["H", 0.1667, 0.1667, 0.3644], ["H", 0.3333, 0.5, 0.3644], ["H", 0.5, 0.8333, 0.3644], ["H", 0.6667, 0.6667, 0.3644], ["H", 0.6667, 0.1667, 0.3644], ["H", 0.8333, 0.5, 0.3644], ["H", 0.0, 0.8333, 0.3644], ["H", 1.0, 0.3333, 0.3644], ["Ga", 0.001, 0.4957, 0.0005], ["Ga", 0.1659, 0.8276, 0.9995], ["Ga", 0.0042, 0.9977, 0.9991], ["Ga", 0.169, 0.3288, 0.0015], ["Ga", 0.3355, 0.6668, 0.0012], ["Ga", 0.3371, 0.1657, 0.0018], ["Ga", 0.5043, 0.4988, 0.001], ["Ga", 0.6664, 0.8311, 0.9988], ["Ga", 0.5015, 0.9952, 0.9985], ["Ga", 0.6697, 0.3307, 0.0001], ["Ga", 0.8342, 0.6643, 0.9995], ["Ga", 0.8383, 0.1646, 1.0], ["N", 0.1675, 0.6636, 0.0152], ["N", 0.3347, 0.9955, 0.0133], ["N", 0.1695, 0.1636, 0.0158], ["N", 0.3367, 0.4991, 0.0139], ["N", 0.5022, 0.8318, 0.015], ["N", 0.5049, 0.3331, 0.0153], ["N", 0.6683, 0.6665, 0.0148], ["N", 0.835, 0.9959, 0.0136], ["N", 0.6684, 0.1625, 0.0134], ["N", 0.8348, 0.4975, 0.0146], ["N", 0.002, 0.83, 0.015], ["N", 0.0034, 0.3311, 0.0156], ["Ga", 0.1664, 0.6664, 0.0592], ["Ga", 0.3334, 0.9987, 0.0585], ["Ga", 0.1664, 0.1658, 0.0595], ["Ga", 0.3338, 0.5, 0.059], ["Ga", 0.5008, 0.8335, 0.059], ["Ga", 0.501, 0.3337, 0.0594], ["Ga", 0.6674, 0.6674, 0.0589], ["Ga", 0.8336, 0.9991, 0.0584], ["Ga", 0.6668, 0.1659, 0.0585], ["Ga", 0.8336, 0.5002, 0.0589], ["Ga", 0.0002, 0.833, 0.0589], ["Ga", 0.0003, 0.3332, 0.0594], ["N", 0.0, 0.5, 0.0737], ["N", 0.1667, 0.8333, 0.0737], ["N", 0.0, 0.0, 0.0737], ["N", 0.1667, 0.3333, 0.0737], ["N", 0.3333, 0.6667, 0.0737], ["N", 0.3333, 0.1667, 0.0737], ["N", 0.5, 0.5, 0.0737], ["N", 0.6667, 0.8333, 0.0737], ["N", 0.5, 0.0, 0.0737], ["N", 0.6667, 0.3333, 0.0737], ["N", 0.8333, 0.6667, 0.0737], ["N", 0.8333, 0.1667, 0.0737], ["Ga", 0.0, 0.5, 0.1182], ["Ga", 0.1667, 0.8333, 0.1182], ["Ga", 0.0, 0.0, 0.1182], ["Ga", 0.1667, 0.3333, 0.1182], ["Ga", 0.3333, 0.6667, 0.1182], ["Ga", 0.3333, 0.1667, 0.1182], ["Ga", 0.5, 0.5, 0.1182], ["Ga", 0.6667, 0.8333, 0.1182], ["Ga", 0.5, 0.0, 0.1182], ["Ga", 0.6667, 0.3333, 0.1182], ["Ga", 0.8333, 0.6667, 0.1182], ["Ga", 0.8333, 0.1667, 0.1182], ["N", 0.1667, 0.6667, 0.1328], ["N", 0.3333, 1.0, 0.1328], ["N", 0.1667, 0.1667, 0.1328], ["N", 0.3333, 0.5, 0.1328], ["N", 0.5, 0.8333, 0.1328], ["N", 0.5, 0.3333, 0.1328], ["N", 0.6667, 0.6667, 0.1328], ["N", 0.8333, 1.0, 0.1328], ["N", 0.6667, 0.1667, 0.1328], ["N", 0.8333, 0.5, 0.1328], ["N", 0.0, 0.8333, 0.1328], ["N", 1.0, 0.3333, 0.1328], ["Ga", 0.1667, 0.6667, 0.1773], ["Ga", 0.3333, 1.0, 0.1773], ["Ga", 0.1667, 0.1667, 0.1773], ["Ga", 0.3333, 0.5, 0.1773], ["Ga", 0.5, 0.8333, 0.1773], ["Ga", 0.5, 0.3333, 0.1773], ["Ga", 0.6667, 0.6667, 0.1773], ["Ga", 0.8333, 1.0, 0.1773], ["Ga", 0.6667, 0.1667, 0.1773], ["Ga", 0.8333, 0.5, 0.1773], ["Ga", 0.0, 0.8333, 0.1773], ["Ga", 1.0, 0.3333, 0.1773], ["N", 0.0, 0.5, 0.1919], ["N", 0.1667, 0.8333, 0.1919], ["N", 0.0, 0.0, 0.1919], ["N", 0.1667, 0.3333, 0.1919], ["N", 0.3333, 0.6667, 0.1919], ["N", 0.3333, 0.1667, 0.1919], ["N", 0.5, 0.5, 0.1919], ["N", 0.6667, 0.8333, 0.1919], ["N", 0.5, 0.0, 0.1919], ["N", 0.6667, 0.3333, 0.1919], ["N", 0.8333, 0.6667, 0.1919], ["N", 0.8333, 0.1667, 0.1919], ["Ga", 0.0, 0.5, 0.2365], ["Ga", 0.1667, 0.8333, 0.2365], ["Ga", 0.0, 0.0, 0.2365], ["Ga", 0.1667, 0.3333, 0.2365], ["Ga", 0.3333, 0.6667, 0.2365], ["Ga", 0.3333, 0.1667, 0.2365], ["Ga", 0.5, 0.5, 0.2365], ["Ga", 0.6667, 0.8333, 0.2365], ["Ga", 0.5, 0.0, 0.2365], ["Ga", 0.6667, 0.3333, 0.2365], ["Ga", 0.8333, 0.6667, 0.2365], ["Ga", 0.8333, 0.1667, 0.2365], ["N", 0.1667, 0.6667, 0.251], ["N", 0.3333, 1.0, 0.251], ["N", 0.1667, 0.1667, 0.251], ["N", 0.3333, 0.5, 0.251], ["N", 0.5, 0.8333, 0.251], ["N", 0.5, 0.3333, 0.251], ["N", 0.6667, 0.6667, 0.251], ["N", 0.8333, 1.0, 0.251], ["N", 0.6667, 0.1667, 0.251], ["N", 0.8333, 0.5, 0.251], ["N", 0.0, 0.8333, 0.251], ["N", 1.0, 0.3333, 0.251], ["H", 0.3333, 1.0, 0.2742], ["H", 0.1667, 0.1667, 0.2742], ["H", 0.3333, 0.5, 0.2742], ["H", 0.5, 0.8333, 0.2742], ["H", 0.6667, 0.6667, 0.2742], ["H", 0.6667, 0.1667, 0.2742], ["H", 0.8333, 0.5, 0.2742], ["H", 0.0, 0.8333, 0.2742], ["H", 1.0, 0.3333, 0.2742], ["O", 0.823, 0.1935, 0.6832], ["O", 0.3231, 0.466, 0.8471], ["O", 0.9491, 0.2352, 0.7376], ["Ti", 0.1224, 0.3033, 0.7534], ["N", 0.8334, 0.6732, 0.9565], ["N", 0.8363, 0.0745, 0.8773], ["Ti", 0.7282, 0.7858, 0.7053], ["Ti", 0.5111, 0.3525, 0.9346], ["N", 0.7785, 0.7441, 0.7729], ["Ti", 0.3467, 0.4851, 0.7028], ["Ti", 0.8278, 0.3567, 0.7036], ["N", 0.4981, 0.6429, 0.9053], ["Ti", 0.6611, 0.9817, 0.8569], ["Ti", 0.8169, 0.941, 0.7804], ["N", 0.0427, 0.9952, 0.9572], ["O", 0.6053, 0.3528, 0.8492], ["O", 0.5667, 0.9526, 0.7264], ["Ti", 0.8244, 0.4517, 0.931], ["Ti", 0.2048, 0.1479, 0.8014], ["Ti", 0.1892, 0.0027, 0.8669], ["N", 0.4658, 0.1789, 0.7465], ["O", 0.1883, 0.977, 0.7932], ["O", 0.2149, 0.3283, 0.792], ["Nb", 0.5188, 0.1756, 0.834], ["O", 0.1745, 0.4922, 0.9127], ["Ti", 0.4933, 0.5788, 0.8245], ["O", 0.4937, 0.9686, 0.8308], ["N", 0.6784, 0.5023, 0.7448], ["O", 0.0039, 0.9847, 0.6807], ["O", 0.918, 0.6904, 0.8485], ["N", 0.6821, 0.369, 0.6841], ["Ti", 0.9387, 0.0075, 0.8986], ["O", 0.9817, 0.958, 0.8622], ["Ti", 0.0542, 0.6775, 0.7067], ["O", 0.785, 0.5121, 0.798], ["O", 0.2033, 0.9782, 0.731], ["O", 0.6435, 0.6151, 0.8442], ["O", 0.3582, 0.6581, 0.6805], ["N", 0.4159, 0.3854, 0.7264], ["O", 0.0253, 0.3952, 0.783], ["O", 0.1797, 0.8266, 0.8611], ["O", 0.5344, 0.7203, 0.7928], ["O", 0.1691, 0.3077, 0.9597], ["O", 0.1395, 0.789, 0.9571], ["Ti", 0.8254, 0.2508, 0.7718], ["Ti", 0.9978, 0.8246, 0.9392], ["Ti", 0.8595, 0.6345, 0.7627], ["O", 0.6955, 0.1701, 0.8504], ["O", 0.9545, 0.7655, 0.7268], ["O", 0.1402, 0.5519, 0.8534], ["Ti", 0.0031, 0.312, 0.9351], ["O", 0.6826, 0.8819, 0.679], ["Nb", 0.0301, 0.6301, 0.867], ["N", 0.8709, 0.3354, 0.9089], ["O", 0.1833, 0.1467, 0.8411], ["O", 0.0613, 0.1943, 0.911], ["O", 0.4985, 0.9657, 0.9569], ["N", 0.6425, 0.2286, 0.7901], ["O", 0.3069, 0.7487, 0.9034], ["N", 0.4274, 0.7372, 0.8491], ["Ti", 0.1987, 0.1782, 0.9369], ["Ti", 0.6108, 0.4759, 0.7025], ["O", 0.6743, 0.4723, 0.9122], ["O", 0.5062, 0.4746, 0.7928], ["Ti", 0.5928, 0.6175, 0.7613], ["O", 0.9407, 0.5123, 0.736], ["N", 0.7373, 0.0594, 0.7713], ["O", 0.8398, 0.8176, 0.9108], ["O", 0.1496, 0.1639, 0.7355], ["Nb", 0.3341, 0.5857, 0.8832], ["O", 0.1403, 0.0016, 0.9065], ["Ti", 0.8686, 0.275, 0.8676], ["O", 0.3588, 0.1971, 0.9604], ["Ti", 0.1512, 0.4311, 0.8199], ["O", 0.2175, 0.4794, 0.7376], ["N", 0.8483, 0.9523, 0.7321], ["O", 0.4185, 0.9296, 0.6772], ["Ti", 0.5586, 0.3324, 0.7733], ["N", 0.725, 0.227, 0.7343], ["O", 0.0641, 0.705, 0.7763], ["Ti", 0.0259, 0.9687, 0.7196], ["N", 0.5574, 0.6742, 0.7235], ["O", 0.7633, 0.9483, 0.824], ["O", 0.8706, 0.4495, 0.854], ["O", 0.0024, 0.6383, 0.9095], ["N", 0.2269, 0.7333, 0.7292], ["Ti", 0.4051, 0.813, 0.7054], ["N", 0.002, 0.4829, 0.9571], ["Ti", 0.2152, 0.8798, 0.7635], ["Ti", 0.9532, 0.0788, 0.8359], ["O", 0.3247, 0.6826, 0.959], ["O", 0.4889, 0.498, 0.675], ["O", 0.9915, 0.5114, 0.6807], ["O", 0.4105, 0.218, 0.8054], ["O", 0.3938, 0.912, 0.7762], ["Ti", 0.7554, 0.5279, 0.8371], ["N", 0.6365, 0.8058, 0.9552], ["O", 0.8766, 0.1816, 0.9591], ["O", 0.3586, 0.2969, 0.9114], ["O", 0.1186, 0.7958, 0.6766], ["N", 0.2513, 0.6232, 0.7962], ["Ti", 0.1612, 0.6331, 0.9376], ["N", 0.5508, 0.9436, 0.8932], ["O", 0.5289, 0.5017, 0.9581], ["N", 0.3833, 0.0733, 0.8658], ["O", 0.3466, 0.1691, 0.6804], ["N", 0.9968, 0.0639, 0.7936], ["N", 0.0005, 0.2751, 0.8385], ["Nb", 0.6665, 0.6822, 0.9322], ["Ti", 0.388, 0.8878, 0.8697], ["Ti", 0.333, 0.1902, 0.7199], ["O", 0.7633, 0.6576, 0.6819], ["Ti", 0.5531, 0.0787, 0.7585], ["O", 0.6714, 0.3352, 0.9575], ["Ti", 0.7667, 0.0721, 0.7205], ["Ti", 0.134, 0.5811, 0.7622], ["O", 0.2029, 0.3616, 0.6804], ["Ti", 0.49, 0.837, 0.9317], ["Ti", 0.417, 0.7848, 0.8062]]}, "definitions": "The barrier for holes is the channel's valence edge less the insulator's, and that for electrons is the insulator's conduction edge less the channel's. By our own rule, the glass's valence edge passes over one filled level for every 20 anions, which in oxides usually puts it 0.2 to 0.7 eV under the highest, and with nitrogen can put it further. Its conduction edge passes over up to as many empty levels that are spread over fewer than ten atoms.", "run_times": ["r²SCAN and HSE06 on the channel's crystal (4 atoms): 11 s on 16 vCPUs (Intel Xeon).", "melt, quench and vibrations of the glass with PET-MAD, 6 runs (106 atoms): 1,038 to 2,767 s each on 4 vCPUs (AMD EPYC, Intel Xeon).", "r²SCAN relaxation of the glass in the DFT code, 6 runs (106 atoms): 136 to 566 s each on 16 vCPUs (AMD EPYC, Intel Xeon).", "levels of the glass in the DFT code, once with HSE06 and twice with dielectric-dependent PBE0, 6 runs (106 atoms): 276 to 607 s each on 16 vCPUs (AMD EPYC, Intel Xeon).", "melt and quench of the insulator on the channel with PET-MAD, 10 runs (287 atoms): 681 to 1,826 s each on 16 vCPUs (AMD EPYC, Intel Xeon).", "r²SCAN relaxation of the stack in the DFT code, 10 runs (377 atoms): 422 to 1,109 s each on 16 vCPUs (AMD EPYC, Intel Xeon)."]}